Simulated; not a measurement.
{"formula": "BaPt2S3", "space_group": "P4_12_12", "property": "point defect", "of": {"defect": "interstitial S"}, "method": {"name": "DD-RSH-CAM supercell at one k-point, with the atoms held where r²SCAN left them after a search in PBEsol, and corrected for its size", "program": "VASP 6.6.1, with our DFT code for the band gap and the permittivities, and pydefect 0.10.1 for the correction"}, "notes": ["Charges from +2 to −2 were calculated, in a supercell of 48 atoms whose images lie 9.6 Å apart. There, at one mean-value k-point, away from Γ, VASP relaxed 18 defect structures with PBEsol, and then, with r²SCAN, the best at each charge that the defect held. A relaxation stops, often at its first step in the second functional, once it is predicted to gain under 4 meV more in the first or 8 meV in the second, and that gain is counted. One that runs out of steps may have up to 50 meV left. The size correction (after Kumagai and Oba) uses a static permittivity of 13.5 to 17.0 by axis.", "Each charge's spin was chosen at a k-point that splits degenerate levels, and in PBEsol unless another came close there, so a higher one may be the true one. Only its likeliest places were calculated, so a lower one may have been missed. Only the nearest neighbours are listed, so longer bonds may be left out.", "The remaining notes are on the crystal's structure and ground state.", "The gap in r²SCAN is typically 20 to 30% too narrow, by our tests."], "caution": "Some of these results are doubtful; see the notes after them.", "values": {"host_band_gap_eV": 2.49, "stable_charges": [1, 0], "transition_levels": [{"charges": "+1/0", "above_valence_band_eV": 0.23, "below_conduction_band_eV": 2.26}]}, "structure": {"cell": {"a": 6.815, "c": 12.387}, "sites": [["Ba", "4a", 0.1768, 0.1768, 0], ["Pt", "8b", 0.0062, 0.25, 0.3749], ["S", "4a", 0.7444, 0.7444, 0], ["S", "8b", 0.165, 0.256, 0.7461]], "relaxed_in": "r²SCAN", "starting_structure": "a measured one from the Crystallography Open Database"}, "ground_state": {"method": "r²SCAN", "program": "our DFT code", "energy_above_hull_meV_per_atom": 0, "magnetic_order": "none"}, "notes_on_the_results": {"notes": ["VASP then ran DD-RSH-CAM on six of the defect's structures and on the perfect cell, with the atoms held. Those are the states that were stable in r²SCAN or might become so, and the hybrid hasn't tested any other charge. The valence-band top is the perfect cell's highest level, moved by r²SCAN's step from its k-point to the true top, and the gap of 2.5 eV is DD-RSH-CAM's by our DFT code. These values leave out spin–orbit coupling, which narrows the ground state's gap by 0.02 eV. DD-RSH-CAM's share of exact exchange falls from 100% at short range to 13% at long range, which is the inverse of the crystal's electronic permittivity, and is half way between at 0.4 Å. Where a band edge is made of d levels whose shell isn't full, DD-RSH-CAM's gap can be far too wide: by 1 to 3 eV in the monoxides from MnO to NiO (Liu et al., 2020, J. Phys.: Condens. Matter 32, 015502). In our tests it is 0.7 eV too wide in TiO₂, whose shell is empty, and in LiCoO₂, whose cobalt has no moment, it is 6.5 eV where HSE06 gives 4.2.", "As the Fermi level rises through the gap, the defect's charge goes from +1 to 0. (+1/0) lies 0.23 eV above the valence-band top and 2.26 eV below the conduction-band bottom. No negative state was found to be stable in the gap (though the crossing (0/−2) lies only 0.02 eV inside the conduction band).", "Counting from the valence-band top, the study from r²SCAN's energies, in HSE06's gap of 2.1 eV, has (+1/0) at 0.35 eV. That puts (+1/0) 1.72 eV below HSE06's conduction-band bottom. Not all of that study's levels are settled.", "At a charge of 0, it has 1 S at 2.08 Å. At a charge of +1, with one unpaired electron and 53% of the atoms' spin on two S and two Pt, it has 1 S at 2.08 Å.", "At a charge of +2 at least one starting structure didn't settle, or rearranged the whole cell, and is left out. This method has missed carriers that trap themselves on low-spin Co in its oxides, so it may miss one on Pt here, and a level near a band edge may in truth be deeper. Not every starting structure settled in the search for a distortion that traps a hole at a charge of −2, so a lower state at a charge of −1 may have been missed.", "Another form of this crystal is 4 meV per atom lower, so this one may be unstable to a distortion that this supercell can't hold."], "on_the_method": {"known_error": "This sort of defect wasn't checked systematically, but donors' levels deeper than 0.1 eV were 0.4 eV from measured ones on average, and anion vacancies' 0.2 eV."}}, "run_times": {"this_property": ["Our DFT code, r²SCAN DFPT permittivity and Born charges with their ground state (24 atoms, 36 k-points, further k-points of its own for the field's response): 2.9 min on 16 vCPUs (Intel Xeon).", "Our DFT code, RPA@r²SCAN dielectric matrix at one q-point with its ground state (24 atoms, 2 k-points, 2,400 empty bands, 100 eV screening cutoff): 2.2 min on 16 vCPUs (AMD EPYC).", "Our DFT code, DD-RSH-CAM single point (24 atoms, 32 k-points): 2.4 min on 32 vCPUs (AMD EPYC).", "Our DFT code, DD-RSH-CAM's screened stand-in single point with band energies (24 atoms, 32 k-points, bands at 3 k-points): 3.5 min on 32 vCPUs (AMD EPYC).", "Our DFT code, r²SCAN single point (24 atoms, 16 k-points): 16 s on 4 vCPUs (AMD EPYC).", "Our DFT code, HSE06 single point with band energies (24 atoms, 32 k-points, bands at 3 k-points): 3.0 min on 32 vCPUs (AMD EPYC).", "Our DFT code, r²SCAN single point with band energies (24 atoms, 75 k-points, bands at 4 k-points): 16 s on 16 vCPUs (AMD EPYC).", "Our DFT code, r²SCAN DFPT Γ-point phonons, permittivity and Born charges with their ground state (24 atoms, 36 k-points, further k-points of its own for the field's response): 3.7 min on 16 vCPUs (AMD EPYC).", "pydefect, finite-size charge corrections, 32 runs: 2 to 5 s each on 4 vCPUs, summing to 1.7 min.", "Its runs, timed or not, include those on the perfect crystal, and the semilocal search for the defect's structures."]}}